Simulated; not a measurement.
{"formula": "Li3FeSiO5", "space_group": "Pna2_1", "property": "relaxed structure and formation energy", "method": {"name": "r²SCAN+U (U = 2.5 eV on Fe)", "program": "dft", "known_error": "On oxides and halides with a U in our tests, it missed measured formation enthalpies by 0.03 eV per atom and volumes by 1% on average. Its competing phases and elements may have used any of our builds. Put on one zero, their energies agreed within 0.13 meV per atom in nine of ten, but about one magnetic run in fifty ended in another state."}, "notes": ["A learned potential took the relaxation's first steps, and DFT finished it. No distortion of lower symmetry was looked for, except any that an order of spins or orbitals brings, so the crystal may be unstable against one.", "The hull is built from a list of measured and predicted phases of these elements, in the same method. Most of those were relaxed by a learned potential and then loosely by DFT, which in a few left the potential's cell as it was.", "The energies of the metals with a U, and of O₂, F₂ and Cl₂, each have a shift that is fitted to measured formation enthalpies.", "A label such as Li1 counts that element's sites, in the structure's order.", "The formation energy is relative to bcc Li, Fe's fitted energy, diamond Si and O₂'s fitted energy.", "The relaxed crystal is itself among the listed phases, one from the Materials Project.", "Its gap is called direct or indirect in the zone of the magnetic cell, which is twice as large as the crystal's primitive cell and folds its bands.", "In our tests on oxides, the gap in r²SCAN with a U missed measured ones by 0.5 eV on average, and was about as often too wide as too narrow.", "r²SCAN+U can choose the wrong magnetic order, or give one to a crystal that really has none."], "values": {"formation_energy_eV_per_atom": -2.461, "energy_above_hull_meV_per_atom": 4, "band_gap_eV": 3.31, "gap_is_direct": true, "least_direct_gap_eV": 3.31, "density_g_per_cm3": 2.99, "volume_Å3_per_atom": 10.28, "magnetic_order": "antiferromagnetic", "kind_of_order_is_decided_in_this_method": true, "net_moment_μB_per_formula_unit": 0.0, "dimensions_of_bonding": 3, "is_polar": true, "nearest_neighbours_Å": {"Si–O": 1.61, "Fe–O": 1.85, "Li–O": 1.89}, "neighbours": {"Li1, Li2 and Li3": "4 O at 1.89 to 2.05 Å [LiO₄ tetrahedron, angles 103 to 118°]", "Fe": "4 O at 1.85 to 1.92 Å [FeO₄ tetrahedron]", "Si": "4 O (2 at 1.61, 1 at 1.67 and 1 at 1.69 Å) [SiO₄ tetrahedron, angles 104 to 115°]", "O1 and O4": "1 Si at 1.61 Å and 3 Li at 1.89 to 1.97 Å", "O2": "2 Fe at 1.85 and 1.86 Å and 2 Li at 1.99 and 2.02 Å", "O3 and O5": "1 Si at 1.67 to 1.69 Å, 1 Fe at 1.89 to 1.92 Å and 2 Li at 2.02 to 2.05 Å"}, "shortest_distances_of_other_pairs_Å": {"Li–Li": 2.92, "Li–Si": 2.94, "Fe–Si": 3.03, "Li–Fe": 3.07, "Fe–Fe": 3.15}, "lowest_mixture_of_other_formulas": [{"formula": "Li2SiO3", "space_group": "Cmc2_1", "share_of_atoms": 0.6, "formation_energy_eV_per_atom": -2.808, "structure_is_from": "the Materials Project"}, {"formula": "LiFeO2", "space_group": "I4_1/amd", "share_of_atoms": 0.4, "formation_energy_eV_per_atom": -1.949, "structure_is_from": "the Materials Project"}], "energy_above_that_mixture_meV_per_atom": 4}, "structure": {"cell": {"a": 5.401, "b": 15.581, "c": 4.884}, "sites": [["Li", "4a", 0.1628, 0.0919, 0], ["Li", "4a", 0.1646, 0.5061, 0.0041], ["Li", "4a", 0.1814, 0.6956, 0.002], ["Fe", "4a", 0.1636, 0.3023, 0.0008], ["Si", "4a", 0.1672, 0.9031, 0.005], ["O", "4a", 0.1166, 0.1018, 0.6046], ["O", "4a", 0.1668, 0.703, 0.5966], ["O", "4a", 0.1797, 0.8975, 0.6646], ["O", "4a", 0.1834, 0.4862, 0.6074], ["O", "4a", 0.1839, 0.3139, 0.6102]], "relaxed_in": "r²SCAN+U (U = 2.5 eV on Fe)", "before_relaxation": {"source": "a calculated one from the Materials Project", "space_group": "Pna2_1", "cell": {"a": 5.473, "b": 15.804, "c": 4.946}, "sites": [["Li", "4a", 0.1642, 0.0916, 0], ["Li", "4a", 0.1653, 0.5059, 0.0048], ["Li", "4a", 0.1798, 0.6952, 0.0013], ["Fe", "4a", 0.1685, 0.3025, 0.0019], ["Si", "4a", 0.1638, 0.903, 0.0074], ["O", "4a", 0.1175, 0.1012, 0.6043], ["O", "4a", 0.166, 0.7015, 0.5989], ["O", "4a", 0.1797, 0.8976, 0.6662], ["O", "4a", 0.1831, 0.4856, 0.6077], ["O", "4a", 0.1881, 0.3141, 0.6124]]}}, "notes_on_the_results": {"notes": ["Through its 4 O, Li1 shares corners with 6 Li (Li–O–Li 96 to 107°), 3 Fe and 3 Si. Through its 4 O, Li2 shares corners with 7 Li (Li–O–Li 96 to 107°), 1 Fe and 4 Si. Through its 4 O, Li3 shares corners with 5 Li (Li–O–Li 100 to 104°), 4 Fe and 3 Si. Through its 4 O, Fe shares corners with 8 Li, 2 Fe (Fe–O–Fe 117°) and 2 Si. Through its 4 O, Si shares corners with 10 Li and 2 Fe.", "Another structure of this formula, one from the Materials Project in space group P-1, lies 83 meV per atom above the crystal.", "Occupations of the d shells' natural orbitals, out of 1 for each spin, with U = 2.5 eV on Fe: Fe, majority 1.00 × 2, 0.99 × 3 and minority 0.23, 0.22, 0.21, 0.13, 0.10."]}, "run_times": {"relaxation_and_ground_state": ["The learned potential PET-OMat, first guess at the structure, which DFT may not use (40 atoms): 10 s on 4 vCPUs (AMD EPYC).", "r²SCAN+U single point, 13 runs (spin-polarised): from 8 s (40 atoms, 24 k-points, light settings) to 94 s (80 atoms, 48 k-points) on 16 vCPUs, summing to 5.0 min.", "r²SCAN+U single point, 3 runs (40 atoms): from 26 s (24 k-points, light settings) to 2.0 min (100 k-points, spin-polarised) on 4 vCPUs (Intel Xeon), summing to 3.4 min.", "r²SCAN+U relaxation, 2 runs (spin-polarised): 31 s (40 atoms, 24 k-points, 5 steps) and 1.9 min (80 atoms, 12 k-points, 6 steps) on 16 vCPUs (Intel Xeon).", "r²SCAN+U single point with band energies, 3 runs (80 atoms, 48 k-points, spin-polarised): from 2.0 min (bands at 10 k-points) to 4.8 min (bands at 46 k-points) on 16 vCPUs (Intel Xeon), summing to 9.7 min.", "Together these used 4.8 vCPU-hours."]}}